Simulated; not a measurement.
{"formula": "Cs2RbHg2F7", "space_group": "I4/mmm", "property": "relaxed structure and formation energy", "method": {"name": "r²SCAN", "program": "dft", "known_error": "On oxides and halides in our tests, it missed measured formation enthalpies by 0.07 eV per atom and volumes by 1% on average. Its competing phases and elements may have used any of our builds. Put on one zero, their energies agreed within 0.13 meV per atom in nine of ten, but about one magnetic run in fifty ended in another state."}, "notes": ["A learned potential took the relaxation's first steps, and DFT finished it. No distortion of lower symmetry was looked for, except any that an order of spins or orbitals brings, so the crystal may be unstable against one.", "The values with spin–orbit coupling rest on a further run, with no atom moved. All the others leave it out.", "The hull is built from a list of measured and predicted phases of these elements, in the same method. Most of those were relaxed by a learned potential and then loosely by DFT, which in a few left the potential's cell as it was.", "A label such as F1 counts that element's sites, in the structure's order.", "The formation energy is relative to bcc Cs, bcc Rb, solid Hg and F₂ molecules.", "Our list of phases has no other structure of this formula, so none was compared.", "The gap of a halide in r²SCAN is typically 25 to 35% too narrow, by our tests.", "With spin–orbit coupling a gap in r²SCAN is usually too narrow, so it needn't be nearer the real one than the gap without."], "values": {"formation_energy_eV_per_atom": -2.31, "energy_above_hull_meV_per_atom": 7, "cohesive_energy_eV_per_atom": 3.08, "band_gap_eV": 1.87, "gap_is_direct": false, "least_direct_gap_eV": 3.45, "density_g_per_cm3": 5.94, "volume_Å3_per_atom": 20.62, "magnetic_order": "none", "formation_energy_with_spin_orbit_eV_per_atom": -2.301, "band_gap_with_spin_orbit_eV": 1.75, "least_direct_gap_with_spin_orbit_eV": 3.32, "dimensions_of_bonding": 3, "is_polar": false, "nearest_neighbours_Å": {"Hg–F": 2.25, "Cs–F": 2.94, "Rb–F": 3.14}, "neighbours": {"Cs": "9 F (1 at 2.94, 4 at 3.13 and 4 at 3.26 Å)", "Rb": "12 F (8 at 3.14 and 4 at 3.25 Å) [RbF₁₂ cuboctahedron]", "Hg": "6 F (1 at 2.25, 1 at 2.26 and 4 at 2.30 Å) [HgF₆ octahedron]", "F1": "2 Hg at 2.26 Å (180° apart) and 4 Rb at 3.25 Å", "F2": "1 Hg at 2.25 Å and 5 Cs (1 at 2.94 and 4 at 3.26 Å)", "F3": "2 Hg at 2.30 Å (174° apart), 2 Cs at 3.13 Å and 2 Rb at 3.14 Å"}, "shortest_distances_of_other_pairs_Å": {"Cs–Hg": 3.82, "Rb–Hg": 3.96}, "lowest_mixture_of_other_formulas": [{"formula": "CsHgF3", "space_group": "Pm-3m", "share_of_atoms": 0.417, "formation_energy_eV_per_atom": -2.203, "structure_is_from": "the Materials Project"}, {"formula": "Cs4Hg3F10", "space_group": "I4/mmm", "share_of_atoms": 0.354, "formation_energy_eV_per_atom": -2.289, "structure_is_by_analogy": true}, {"formula": "Rb4HgF6", "space_group": "R-3c", "share_of_atoms": 0.229, "formation_energy_eV_per_atom": -2.569, "structure_is_from": "Alexandria"}], "energy_above_that_mixture_meV_per_atom": 7}, "structure": {"cell": {"a": 4.594, "c": 23.45}, "sites": [["Cs", "4e", 0, 0, 0.1822], ["Rb", "2a", 0, 0, 0], ["Hg", "4e", 0, 0, 0.4037], ["F", "2b", 0, 0, 0.5], ["F", "4e", 0, 0, 0.3076], ["F", "8g", 0, 0.5, 0.0914]], "relaxed_in": "r²SCAN", "before_relaxation": {"source": "a calculated one from the Alexandria database", "space_group": "I4/mmm", "cell": {"a": 4.686, "c": 23.809}, "sites": [["Cs", "4e", 0, 0, 0.1827], ["Rb", "2a", 0, 0, 0], ["Hg", "4e", 0, 0, 0.4035], ["F", "2b", 0, 0, 0.5], ["F", "4e", 0, 0, 0.3073], ["F", "8g", 0, 0.5, 0.0927]]}}, "notes_on_the_results": {"notes": ["Through its 6 F, Hg shares corners with 5 Hg (Hg–F–Hg 174 to 180°). That count leaves out Cs and Rb.", "The relaxed crystal is itself among the listed phases, one from Alexandria.", "No moments survive from a start with parallel spins.", "The band gap is indirect, from the zone-boundary point k = (0.5, 0.5, 0.5) to Γ. The least direct gap lies at a point near k = (0.19, 0, 0). Here k is in the reciprocal axes of the conventional cell."]}, "run_times": {"relaxation_and_ground_state": ["The learned potential PET-MAD, first guess at the structure, which DFT may not use (12 atoms): 11 s on 4 vCPUs (AMD EPYC).", "r²SCAN single point, 3 runs (12 atoms): from 7 s (25 k-points) to 12 s (49 k-points, spin-polarised) on 4 vCPUs (AMD EPYC), summing to 27 s.", "r²SCAN relaxation (12 atoms, 49 k-points, 5 steps): 14 s on 4 vCPUs (AMD EPYC).", "r²SCAN single point with band energies, 3 runs (12 atoms, 49 k-points): from 11 s (bands at 15 k-points) to 15 s (bands at 49 k-points) on 4 vCPUs (AMD EPYC), summing to 39 s.", "r²SCAN+SOC single point with band energies, 2 runs (12 atoms, 25 k-points): 6 s (bands at 10 k-points) and 10 s (with a search for the band edges over many further k-points) on 16 vCPUs (AMD EPYC).", "Together these used 10 vCPU-minutes."]}}